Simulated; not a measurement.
{"formula": "Eu2TeI2", "space_group": "R-3m", "property": "one free layer's structure and bands, and the energy to peel it off the crystal", "method": {"name": "r²SCAN+rVV10, with HSE06 for the gap that is marked so", "program": "our DFT code", "known_error": "Layers with moments or a Hubbard U are all but untested against measurement, and in our tests of r²SCAN+rVV10 on others its exfoliation energies lay within the wide scatter of measurements for three crystals and 35% under the one measurement for a fourth, the gaps of 11 monolayers were on average a fifth narrower than tunnelling spectra give on a substrate (which itself narrows them), and the ionisation energies of three dichalcogenides were within 0.15 eV of the usual values on a substrate, so that with the narrow gaps their affinities came out 0.4 to 0.6 eV too large, while wide-gap BN's ionisation energy was 1.5 eV too small. Those tests were all without HSE06."}, "notes": ["The layer's other figures leave out spin–orbit coupling.", "The free layer keeps the order of spins that it has within the crystal, and no other was tried.", "The shortest contact between the crystal's layers is I–I.", "The layer was relaxed with about 14 Å of vacuum between its images, keeping its symmetry, and wasn't tested for distortions or unstable vibrations. Its cell is converged to about 0.3% by its stress, with any steps made between relaxations in fixed cells.", "The space group and the ground state are the bulk crystal's, as are the sizes of the errors in the later notes, though their warnings about the method hold for the layer too.", "The remaining notes are on the crystal's structure and ground state.", "r²SCAN can make the volume of a compound of divalent Eu 5% too small.", "r²SCAN puts europium's filled 4f states too high, so the real gap may be much wider than r²SCAN's.", "The ground state's two gaps alone don't show whether spin–orbit coupling has inverted the bands.", "With spin–orbit coupling a gap in r²SCAN+rVV10 is usually too narrow, unless the bands are inverted, so it needn't be nearer the real one than the gap without.", "r²SCAN+rVV10 can choose the wrong magnetic order, or give one to a crystal that really has none."], "caution": "Some of these results are doubtful; see the notes after them.", "structure": {"free_layer": {"layer_group_in_its_standard_setting": "p-3m1", "cell": {"a": 4.619, "b": 4.619, "gamma": 120.0}, "columns": ["element", "x", "y", "height_Å", "moment_within_its_sphere_μB"], "atoms": [["Eu", 0.6667, 0.3333, -1.895, 6.91], ["Eu", 0.3333, 0.6667, 1.895, 6.91], ["Te", 0.0, 0.0, 0.0, -0.07], ["I", 0.3333, 0.6667, -3.724, -0.04], ["I", 0.6667, 0.3333, 3.724, -0.04]], "relaxed_in": "r²SCAN+rVV10"}, "bulk_crystal": {"cell": {"a": 4.619, "c": 32.3}, "sites": [["Eu", "6c", 0, 0, 0.3918], ["Te", "3a", 0, 0, 0], ["I", "6c", 0, 0, 0.2184]], "relaxed_in": "r²SCAN+rVV10", "starting_structure": "a calculated one from the Alexandria database"}}, "values": {"exfoliation_energy_meV_per_Å2": 11.4, "exfoliation_energy_meV_per_atom": 42, "layer_band_gap_eV": 0.38, "layer_gap_is_direct": null, "layer_least_direct_gap_within_one_spin_eV": 0.48, "layer_least_direct_gap_at": "M", "layer_band_gap_hse06_eV": 2.0, "layer_band_gap_with_spin_orbit_eV": 0.22, "layer_ionisation_energy_eV": 4.25, "layer_electron_affinity_eV": 3.87, "layer_magnetic_order": "ferromagnetic", "layer_net_moment_μB_per_formula_unit": 14.0, "layer_thickness_between_outermost_nuclei_Å": 7.45, "layer_strain_when_freed_percent": 0.0, "layer_spacing_in_the_crystal_Å": 10.77, "shortest_contact_between_layers_Å": 4.28}, "ground_state": {"method": "r²SCAN+rVV10", "program": "our DFT code", "energy_above_hull_meV_per_atom": 9, "magnetic_order": "ferromagnetic", "kind_of_order_is_decided_in_this_method": false}, "notes_on_the_results": {"notes": ["The layer's gap comes out indirect, with its valence top at Γ and its conduction bottom at M, but by under 0.1 eV, too little for the method to settle.", "In HSE06, by our DFT code, at the same positions and without spin–orbit coupling, the layer's gap is 2.00 eV. With divalent europium this gap depends on the code: VASP's is usually about 0.3 eV narrower than our DFT code's. The crystal's gap in HSE06 is 1.97 eV.", "In our DFT code's r²SCAN+rVV10, the layer's gap is 0.22 eV with spin–orbit coupling and 0.38 eV without. The gaps alone don't show whether it has inverted the bands. The run with the coupling was started with the spins along the layer's normal.", "The remaining notes are on the crystal's structure and ground state.", "The magnetic order is undecided, since the lowest states are too close to rank with confidence."]}, "run_times": {"this_property": ["Our DFT code, r²SCAN+rVV10 single point, 5 runs (5 atoms, spin-polarised): from 20 s (49 k-points, cell with vacuum) to 41 s (196 k-points) on 4 vCPUs (Intel Xeon), summing to 2.4 min.", "Our DFT code, r²SCAN+rVV10 single point (5 atoms, 196 k-points, spin-polarised): 10 s on 16 vCPUs (AMD EPYC).", "Our DFT code, r²SCAN+rVV10 relaxation in a fixed cell (5 atoms, 49 k-points, spin-polarised, cell with vacuum, 3 steps): 7 s on 16 vCPUs (AMD EPYC).", "Our DFT code, r²SCAN+rVV10 single point with band energies, 2 runs (5 atoms, 49 k-points, bands at 39 k-points, spin-polarised, cell with vacuum): 10 to 12 s each on 16 vCPUs (AMD EPYC).", "Our DFT code, r²SCAN+rVV10 single point with band energies, 3 runs (5 atoms, spin-polarised, cell with vacuum): from 23 s (36 k-points, bands at 11 k-points) to 32 s (49 k-points, bands at 13 k-points) on 4 vCPUs (Intel Xeon), summing to 81 s.", "Our DFT code, HSE06 single point with band energies, 2 runs (5 atoms, spin-polarised): 23 s (49 k-points, bands at 3 k-points) and 2.2 min (25 k-points, bands at 2 k-points, cell with vacuum) on 16 vCPUs.", "Our DFT code, r²SCAN+rVV10+SOC single point with band energies, 2 runs (5 atoms, 36 k-points, cell with vacuum): 10 s (with a search for the band edges over many further k-points) and 15 s (bands at 11 k-points) on 16 vCPUs.", "Together these used 74 vCPU-minutes."]}}